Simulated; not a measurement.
{"formula": "CuZn2", "space_group": "C2/m", "property": "optical response and colour of a metal", "method": {"name": "r²SCAN", "program": "dft", "known_error": "In our tests on 21 metals, its reflectance near 633 nm missed the measured one by 4 percentage points in the median, but by 19 to 28 in copper, TiN and AuAl₂, and in an earlier test by 38 in VN."}, "notes": ["The spectrum is that of independent particles, without local fields or spin–orbit coupling. The free electrons' damping isn't calculated, but taken as 0.1 eV. The transitions between bands are smeared by 0.1 eV, and their lifetimes, which would smooth peaks and dips, are left out.", "A reflectance is a flat surface's at normal incidence, and the colour is that of its mirror reflection in daylight. They and ε are means over polarisations. The film is free-standing and has that mean ε, and the sunlight is AM1.5G. The sphere is far smaller than the wavelength, and a value for a range is a mean over photon energy. The dip is the lowest clear local minimum from 390 to 750 nm, and its place is only rough.", "r²SCAN puts the filled d bands of Cu too high, so any transitions from them begin too low, in a true metal by some tenths of an eV.", "The lowest plasmon is taken as the first energy at which ε₁ rises through zero with an ε₂ under 2, or under 5 if that zero is sharp. The strongest peak of energy loss can lie far higher. Over 8 eV ε₁ often grazes zero, so the plasmon can be many eV wide, and another zero could have counted. Its energy hasn't been tested against measurement."], "values": {"unscreened_plasma_energy_of_free_electrons_eV": 8.96, "least_unscreened_plasma_energy_over_polarisations_eV": 8.55, "polarisation_of_plasmon_and_onset": "none, as they are those of the mean ε", "lowest_plasmon_eV": 12.26, "interband_onset_eV": null, "reflectance_percent": {"450 nm": 60, "550 nm": 46, "633 nm": 70, "650 nm": 75}, "permittivity_at_633_nm": {"ε1": -7.2, "ε2": 7.0}, "dip_in_reflectance": {"wavelength_nm": 570, "reflectance_percent": 44}, "interband_ε2": {"0.5 eV": 67, "0.75 eV": 21, "1 eV": 7.7, "1.25 eV": 3.8, "1.5 eV": 2.5, "2 eV": 6.4, "3 eV": 20, "5 eV": 4.2}, "plasmonic_quality_−ε1/ε2_at_633_nm": 1.0, "colour_CIELAB": {"L*": 76, "a*": 12, "b*": -9, "C*": 15}, "sunlight_absorbed_by_an_opaque_piece_percent": 22, "daylight_through_a_10_nm_film_percent": 34, "width_of_hyperbolic_range_eV": 0.0, "absorption_of_a_small_sphere_in_water_um2_per_um3": {"400 to 700 nm": 16, "700 to 1350 nm": 1.5}, "mean_interband_ε2_from_800_to_2500_nm": 15}, "structure": {"cell": {"a": 9.61, "b": 2.677, "c": 6.235, "beta": 104.64}, "sites": [["Cu", "4i", 0.0297, 0, 0.3053], ["Zn", "4i", 0.3145, 0, 0.3687], ["Zn", "4i", 0.3634, 0, 0.9695]], "relaxed_in": "r²SCAN", "starting_structure": "a calculated one from the Alexandria database"}, "ground_state": {"method": "r²SCAN", "program": "dft", "energy_above_hull_meV_per_atom": 28, "magnetic_order": "none"}, "notes_on_the_results": {"notes": ["The free electrons' plasma energy is 8.96 eV (9.2 at 52° from c, 9.1 along b and 8.6 at 37° from a). The mean ε₁ first rises through zero at 2.18 eV, but with an ε₂ of 11 that is too damped to count as a plasmon. The lowest zero that is sharp, or has little loss, is the plasmon at 12.26 eV.", "Up to 8 eV, the mean ε₂ of the transitions between bands has a local peak of 21 at 2.8 eV. It is already over 1 at 0.3 eV, the lowest energy that is looked at, so no onset is given. A clear window, in which it stays under 1 just above the plasmon, is looked for only where the plasmon lies under 5 eV.", "At 633 nm, by axis, ε is −10 + 4.8i at 50° from a, −6.7 + 3.4i along b and −4.6 + 13i at 35° from c. Depending on the polarisation, the reflectance runs from 56 to 79%, a contrast of 24 points by the unrounded values.", "Between 0.5 and 5 eV, a small sphere of it in water absorbs with its most prominent peak at 2.02 eV, where its cross-section for each volume is 31 μm² per μm³ and ε is −3.6 + 4.2i for the polarisation that absorbs most. By 5 eV that cross-section has risen further, to 107. The sphere's plasmon needs ε₁ near −3.5 and a small ε₂.", "From 2.10 eV to 2.59 eV, ε₁ is negative for one polarisation and positive for another. But to count as hyperbolic it has to be larger in size than ε₂ in both, and no such range is 0.05 eV wide. Within that stretch it comes nearest at 2.17 eV, where ε is −3.8 + 11i perpendicular to the bc plane and 2.9 + 9.2i along b."]}, "run_times": {"this_property": ["r²SCAN single point with independent-particle optics (6 atoms, 768 k-points, 384-point k-mesh for the optics, 70 bands, k·p interpolation between the k-points): 2.3 min on 4 vCPUs (Intel Xeon)."]}}